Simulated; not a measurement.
{"formula": "BiTeCl", "space_group": "P6_3mc", "property": "relaxed structure and ground state", "method": {"name": "r²SCANh", "program": "dft", "in_general": "The crystal is relaxed with density functional theory in a plane-wave PAW code, using r²SCANh, a hybrid of r²SCAN with a tenth of exact exchange, with spin. DFT starts from a learned potential's guess (PET-MAD or PET-OMat) where that lies near the starting structure, and from the starting structure too where the guess goes far. A few collinear magnetic orders are tried wherever a moment survives, and the relaxation keeps the starting symmetry unless such an order lowers it. All this is at 0 K, for perfectly ordered crystals, without zero-point energy, spin–orbit coupling, a Hubbard U or long-range dispersion forces. Here r²SCAN relaxes each crystal first and searches its magnetic orders. r²SCANh then relaxes it again on a coarser k-mesh, and its energy is corrected to the usual mesh by the change that r²SCAN shows between the two. That leaves an error of about 2 meV per atom in an insulator, and up to 20 in a metal. Where both functionals give a crystal no moments and a gap of over 0.15 eV, and r²SCAN shows that the coarser mesh displaces its structure, that is corrected in the same way.", "caveats": ["Spin–orbit coupling, which is left out, may narrow this gap. In our tests on 266 insulators with bismuth, pooled over methods from PBE and r²SCAN to hybrids and G₀W₀, it took 0.45 eV off the gap in the median, and up to 1.7."]}, "structure": {"cell": {"a": 4.281, "c": 13.08}, "sites": [["Bi", "2b", "1/3", "2/3", 0], ["Te", "2b", "1/3", "2/3", 0.368], ["Cl", "2a", 0, 0, 0.1268]], "relaxed_in": "r²SCANh", "starting_structure": "a calculated one from the Materials Project", "before_relaxation": {"space_group": "P6_3mc", "cell": {"a": 4.284, "c": 13.09}, "sites": [["Bi", "2b", "1/3", "2/3", 0], ["Te", "2b", "1/3", "2/3", 0.3668], ["Cl", "2a", 0, 0, 0.126]]}}, "values": {"volume_Å3_per_atom": 34.6, "density_g_per_cm3": 5.95, "formation_energy_eV_per_atom": -0.689, "band_gap_eV": 2.04, "least_direct_gap_eV": 2.1, "magnetic_order": "none"}, "notes_on_the_results": {"notes": ["Relaxed BiTeCl: space group P6_3mc, 6 atoms in the primitive cell, 34.60 Å³ per atom, 5.95 g/cm³", "Neighbours: Bi has 3 Cl at 2.98 Å and 3 Te at 3.01 Å. Te has 3 Bi at 3.01 Å. Cl has 3 Bi at 2.98 Å.", "The strongest bonds, judged by their lengths, form layers, and the shortest contact between those is Te–Cl at 4.01 Å.", "Formation energy: −0.689 eV per atom, from rhombohedral Bi (space group R-3m), trigonal Te (space group P3_121) and Cl₂ molecules.", "Magnetism: no moments.", "r²SCAN had relaxed the crystal to 34.75 Å³ per atom.", "Band gap (r²SCANh): 2.04 eV, indirect, from a point near k = (0.05, 0.05, 0) to Γ. At their nearest, the two edges' k-points lie 0.14 Å⁻¹ apart. The least direct gap is 2.10 eV, at Γ. Spin–orbit coupling, which is left out, may narrow this gap. In our tests on 266 insulators with bismuth, pooled over methods from PBE and r²SCAN to hybrids and G₀W₀, it took 0.45 eV off the gap in the median, and up to 1.7. On this structure r²SCAN's gap is 1.62 eV, and its least direct gap is 1.68 eV. Here k is in the reciprocal axes of the conventional cell."]}, "run_times": {"this_calculation": ["r²SCAN single point, 3 runs (6 atoms): from 4 s (50 k-points) to 8 s (54 k-points, spin-polarised) on 4 vCPUs (AMD EPYC), summing to 17 s.", "r²SCAN relaxation, 2 runs (6 atoms): 12 s (54 k-points, 7 steps) and 16 s (243 k-points, 4 steps) on 4 vCPUs (AMD EPYC).", "r²SCANh relaxation (6 atoms, 50 k-points, 6 steps): 24 s on 16 vCPUs (AMD EPYC).", "r²SCAN single point with band energies, 4 runs (6 atoms, 54 k-points): from 11 s (bands at 10 k-points) to 24 s (bands at 49 k-points) on 4 vCPUs (AMD EPYC), summing to 61 s.", "r²SCANh single point with band energies (6 atoms, 54 k-points, bands at 1 k-point): 25 s on 16 vCPUs (Intel Xeon).", "Together these used 20 vCPU-minutes."]}}